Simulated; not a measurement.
{"formula": "HfPTe", "space_group": "Immm", "property": "plasma frequency and Fermi velocity", "method": {"name": "r²SCAN", "program": "The DFT code and BoltzTraP2 26.3.1", "known_error": "In our tests on 28 metals, its plasma frequencies missed the measured ones by 13% in the median and were mostly too high, most of all in the magnets Fe and FeSn, at 1.7 and 2.6 times the measured."}, "notes": ["BoltzTraP2 interpolated the bands from 13543 irreducible k-points. The sums over the Fermi surface are at 300 K, without spin–orbit coupling. The plasma frequency is Drude's, unscreened. All electrons are taken to have one mean free path λ, which isn't calculated. Correlations that make electrons heavier are left out."], "caution": "Some of these results are doubtful; see the notes after them.", "values": {"plasma_frequency_eV": 1.06, "rms_fermi_velocity_1e5_m_per_s": 3.89, "resistivity_times_mean_free_path_1e-16_ohm_m2": 177, "lowest_plasma_frequency_eV": 0.94, "highest_plasma_frequency_eV": 1.21, "resistivity_times_mean_free_path_along_best_axis_1e-16_ohm_m2": 151, "resistivity_times_mean_free_path_along_worst_axis_1e-16_ohm_m2": 214}, "structure": {"cell": {"a": 3.657, "b": 5.662, "c": 13.133}, "sites": [["Hf", "4i", 0, 0, 0.3781], ["P", "4g", 0, 0.3025, 0], ["Te", "4j", 0.5, 0, 0.2021]], "relaxed_in": "r²SCAN", "starting_structure": "a calculated one from the Alexandria database"}, "ground_state": {"method": "r²SCAN", "program": "dft", "energy_above_hull_meV_per_atom": 47, "magnetic_order": "none"}, "notes_on_the_results": {"notes": ["The plasma frequency is 1.21 eV along a, 1.02 along b and 0.94 along c, with a root mean square of 1.06. On their own k-mesh, these sums have 0.064 states per eV and atom at the Fermi level.", "The resistivity times λ is 151 × 10⁻¹⁶ Ω m² along a, 177 along b and 214 along c, with a harmonic mean of 177.", "In this method it has few carriers, whose number rests on a slight overlap of the bands, so these figures are only rough.", "The remaining notes are on the crystal's structure and ground state.", "Spin–orbit coupling takes the ground state's density of states at the Fermi level from 0.07 to 0.05 per eV per atom."]}, "run_times": {"this_property": ["r²SCAN single point with band energies (6 atoms, 432 k-points, bands at 100 k-points): 18 s on 4 vCPUs (Intel Xeon).", "r²SCAN single point with band energies, 15 runs (6 atoms, 432 k-points): from 11 s (bands at 320 k-points) to 35 s (bands at 2,708 k-points) on 16 vCPUs (AMD EPYC), summing to 5.6 min.", "BoltzTraP2, band interpolation and Boltzmann transport, 4 runs (6 atoms, 3 bands): from 2 s (100 irreducible k-points) to 13 s (1,776 irreducible k-points) on 4 vCPUs (Intel Xeon), summing to 21 s.", "BoltzTraP2, band interpolation and Boltzmann transport, 2 runs (6 atoms, 3 bands): 81 s (4,847 irreducible k-points) and 14 min (13,543 irreducible k-points) on 32 vCPUs.", "Together these used 9.9 vCPU-hours."]}}